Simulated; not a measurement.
{"formula": "Y2MgSi2", "space_group": "P4/mbm", "property": "plasma frequency and Fermi velocity", "method": {"name": "r²SCAN", "program": "The DFT code and BoltzTraP2 26.3.1", "known_error": "In our tests on 28 metals, its plasma frequencies missed the measured ones by 13% in the median and were mostly too high, most of all in the magnets Fe and FeSn, at 1.7 and 2.6 times the measured."}, "notes": ["BoltzTraP2 interpolated the bands from 110 irreducible k-points. The sums over the Fermi surface are at 300 K, without spin–orbit coupling. The plasma frequency is Drude's, unscreened. All electrons are taken to have one mean free path λ, which isn't calculated. Correlations that make electrons heavier are left out."], "values": {"plasma_frequency_eV": 2.64, "rms_fermi_velocity_1e5_m_per_s": 4.51, "resistivity_times_mean_free_path_1e-16_ohm_m2": 33.3, "lowest_plasma_frequency_eV": 2.29, "highest_plasma_frequency_eV": 3.23, "resistivity_times_mean_free_path_along_best_axis_1e-16_ohm_m2": 21.4, "resistivity_times_mean_free_path_along_worst_axis_1e-16_ohm_m2": 46.2}, "structure": {"cell": {"a": 7.182, "c": 4.22}, "sites": [["Y", "4g", 0.1788, 0.6788, 0], ["Mg", "2b", 0, 0, 0.5], ["Si", "4h", 0.3826, 0.8826, 0.5]], "relaxed_in": "r²SCAN", "starting_structure": "a calculated one from the Materials Project"}, "ground_state": {"method": "r²SCAN", "program": "dft", "energy_above_hull_meV_per_atom": 0, "magnetic_order": "none"}, "notes_on_the_results": {"notes": ["The plasma frequency is 2.29 eV in the ab plane and 3.23 along c, with a root mean square of 2.64. On their own k-mesh, these sums have 0.29 states per eV and atom at the Fermi level.", "The resistivity times λ is 46.2 × 10⁻¹⁶ Ω m² in the ab plane and 21.4 along c, with a harmonic mean of 33.3."]}, "run_times": {"this_property": ["r²SCAN single point with band energies (10 atoms, 192 k-points, bands at 48 k-points): 14 s on 4 vCPUs (AMD EPYC).", "r²SCAN single point with band energies, 2 runs (10 atoms, 192 k-points): 6 s (bands at 110 k-points) and 12 s (bands at 320 k-points) on 16 vCPUs (AMD EPYC).", "BoltzTraP2, band interpolation and Boltzmann transport, 2 runs (10 atoms, 5 bands): 3 s (48 irreducible k-points) and 3 s (110 irreducible k-points) on 4 vCPUs (Intel Xeon).", "Together these used 6.1 vCPU-minutes."]}}